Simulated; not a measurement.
{"step": "SiCl2CH2CHCH2* → SiClCH2CHCH2* + Cl*", "face": "IrSi(011)", "about": "Part of a network of reactions for the thermal atomic layer deposition of IrSi on itself. The slab was cut from the crystal at rev-vdW-DF2's lattice (a = 5.556, b = 3.295, c = 6.265 Å), and is 7.4 Å thick, with its lowest 50% of atoms held and Si outermost. In rev-vdW-DF2 it had the lowest surface energy, by only 1 to 3%, of 38 endings of 9 low-index faces that aren't polar, each in its smallest cell, at chemical potentials midway between those of the film's equilibria with its two neighbouring solids. In rev-vdW-DF2's tests of this slab with Cl, CO and an adatom, a finer k-mesh than the energies' moved an energy of adsorption by up to 0.03 eV (1.6%), and more held layers by 0.07 eV (4.1%), where the percentages are of those energies' mean size.", "method": "Plane-wave PAW DFT in our DFT code. rev-vdW-DF2 made the structures and vibrations, from starts that learned potentials proposed, and r²SCAN+rVV10, optB88-vdW and RPBE are single points on those structures. optB88-vdW is close kin to rev-vdW-DF2, so their agreement shows little, and RPBE has no dispersion, so it binds large fragments too weakly. A star marks what is adsorbed. Each fragment is alone in its cell on a clean face, where a film that grows is crowded and rough. Energies are electronic, with no zero-point energy unless they say so. The slab is Ir48Si48, with its lowest 48 atoms held, in a cell of 1.57 nm² by 25 Å, with a dipole correction. Its k-mesh is 2×2 shifted for structures and 2×2 shifted for energies, which are extrapolated from a Gaussian smearing of 0.2 eV. Each energy had a search for lower electronic states. rev-vdW-DF2's also tested for a magnet, and the other methods have spin only where it found one. Wavenumbers are with the slab held still, so by the reduced mass the stretch of a bond to one of its atoms is too low, by up to about half where that atom is much the lighter. Reactants and products are each at their lowest found, and apart, from runs that aren't among those timed here. Atoms count as bonded within 1.22 times the sum of their covalent radii plus 0.1 Å, and hollows of different stacking aren't told apart.", "search": "The learned potential PET-MAD began 18 scans and 40 guesses with the bonds half made, and refined the lowest, which it also tried at 24 other places. Another learned potential climbed from 32 copies of the lowest tops. DFT tried 3 of the lowest paths, and a lower one may exist. Moves between sites and conformers are taken to be faster than the step. One calculator jumped between all these structures, which is the likely cause of any warning on its trajectory's energy.", "known_errors": ["Against 15 barriers of small molecules on Ru, Rh, Ir and NiAl, derived from measurements (three are those of functionals that match molecular beams, one of them RPBE), the mean absolute error was 0.41 eV (46% of the mean size) in rev-vdW-DF2, 0.50 (55%) in r²SCAN+rVV10, 0.35 (39%) in optB88-vdW and 0.16 (18%) in RPBE. On average rev-vdW-DF2 put the 7 from the gas 0.56 eV (77%) too low, the 5 splittings on the surface 0.29 eV (31%) too low and the 3 recombinations 0.28 eV (22%) too high. In rev-vdW-DF2, 29 differences between them of over 0.2 eV (0.87 on average) were 58% off, and 86% had the right sign. So rev-vdW-DF2 missed our pass mark (0.2 eV and 25%, with differences under 50% off and 85% right in sign). RPBE met it. Trends between faces are barely tested. No measured case had a halogen, a precursor or a large ligand, or was on Mo or a silicide.", "A random 162 steps were searched again on PET-MAD alone, about three times as hard and from another seed. In rev-vdW-DF2 its top was over 0.1 eV lower (about 14% of a typical barrier) in 24, and that much higher in 11. Only 10 of the lower ones were converged saddles that lead to the products, and those were at most 0.5 eV lower.", "As a test of the program alone, VASP made r²SCAN+rVV10 single points on the same structures for 1099 steps of smaller fragments without spin. Its barriers differed from our DFT code's by a mean 0.004 eV (0.6% of their mean size), and by at most 0.03."], "outcome": "In DFT a rough band between a minimum of the reactants and one of the products showed no saddle above both, so the top is the highest minimum on it.", "top_above_the_reactants_eV": {"rev-vdW-DF2": -0.01, "r²SCAN+rVV10": -0.08, "optB88-vdW": 0.11, "RPBE": 0.18, "range": "0.26 eV, of values near zero (0.19 eV without RPBE)"}, "reaction_energy_eV": {"rev-vdW-DF2": -0.55, "r²SCAN+rVV10": -0.73, "optB88-vdW": -0.39, "RPBE": -0.42, "range": "0.34 eV, 65% of their mean size (0.34 eV without RPBE)", "signs": "agree"}, "rates": {"about": "By transition-state theory, at kT/h over the highest in free energy of the top and the two sides, with no tunnelling, diffusion or count of equivalent paths. Where two fragments meet, a constant is per site, and is to be multiplied by both coverages. The adsorbate's atoms vibrate harmonically on a rigid slab, with imaginary modes and those under 50 cm⁻¹ raised to that, which understates the entropy of what is loosely bound.", "°C": [200, 300, 400], "forward": {"rev-vdW-DF2_zero_point_change_to_the_top_eV": 0.0, "rev-vdW-DF2_prefactor_over_the_top_at_300_°C_per_s": "1.5e+13", "log10_rate_constant_per_s": {"rev-vdW-DF2": [13.0, 13.1, 13.1], "r²SCAN+rVV10": [13.0, 13.1, 13.1], "optB88-vdW": [11.9, 12.2, 12.4], "RPBE": [11.2, 11.6, 11.9], "range": [1.8, 1.5, 1.2], "range_without_RPBE": [1.1, 0.9, 0.7]}}, "backward": {"rev-vdW-DF2_zero_point_change_to_the_top_eV": 0.0, "rev-vdW-DF2_prefactor_over_the_top_at_300_°C_per_s": "1.6e+13", "log10_rate_constant_per_s": {"rev-vdW-DF2": [7.1, 8.2, 9.0], "r²SCAN+rVV10": [5.2, 6.7, 7.7], "optB88-vdW": [7.8, 8.8, 9.6], "RPBE": [6.7, 7.9, 8.8], "range": [2.6, 2.1, 1.9], "range_without_RPBE": [2.6, 2.1, 1.9]}}}, "in_rev-vdW-DF2": {"apart": {"SiCl2CH2CHCH2*": "C to 1 Si (×2); Si to 1 Ir; Cl to 1 Si", "SiClCH2CHCH2*": "C to 1 Ir; C to 1 Si; Si to 2 Ir", "Cl*": "Cl to 1 Si"}, "along_the_path": {"before": {"eV_against_the_top_on_the_structures_mesh": 0.0, "parting_Si9–Cl11_Å": 2.45, "bonded": "C to 1 Ir; C to 1 Si; Si to 1 Ir; Cl to 1 Si"}, "top": {"eV_against_the_top_on_the_structures_mesh": 0.0, "parting_Si9–Cl11_Å": 2.45, "bonded": "C to 1 Ir; C to 1 Si; Si to 1 Ir; Cl to 1 Si"}, "after": {"eV_against_the_top_on_the_structures_mesh": -0.65, "parting_Si9–Cl11_Å": 3.81, "bonded": "C to 1 Ir; C to 1 Si; Si to 2 Ir; Cl to 1 Si"}}, "at_the_top": {"bonds_to_the_slab_Å": {"C1–Ir(s)": [2.18], "C4–Si(s)": [1.92], "Si9–Ir(s)": [2.29], "Cl11–Si(s)": [2.27]}, "own_bonds_Å": {"C1–C4": 1.53, "C4–C6": 1.53, "C6–Si9": 1.89, "Si9–Cl10": 2.09, "Si9–Cl11": 2.45}, "bader_charge_e": -0.54, "bader_charges_e": {"C1": -0.13, "C4": -0.59, "C6": -0.67, "Si9": 2.17, "Cl10": -0.74, "Cl11": -0.7}, "work_function_eV": {"clean": 4.95, "with_it": 4.69}, "d_band_centre_of_the_bonded_atoms_when_clean_eV": -2.11, "largest_move_of_a_slab_atom_Å": 0.22, "wavenumbers_cm-1": "54 81 92 104 130 153 173 194 253 290 325 382 491 527 567 679 691 712 886 936 1030 1049 1061 1142 1167 1246 1374 1395 2931 2939 2951 2991 3003", "structure_Å": "C1 0.00 0.00 1.38; H2 -0.49 -0.83 1.92; H3 -0.66 0.88 1.41; C4 1.39 0.36 1.90; H5 1.84 -0.47 2.45; C6 1.45 1.68 2.69; H7 0.45 1.97 3.05; H8 2.10 1.61 3.57; Si9 2.09 3.07 1.59; Cl10 1.71 4.88 2.57; Cl11 4.42 2.97 2.33; Ir(s) 0.01 -0.74 -0.66; Si(s) 2.17 0.38 0.15; Ir(s) 2.36 2.71 -0.66; Si(s) 4.70 3.03 0.08"}}, "notes": ["Another path has a saddle in rev-vdW-DF2, at +0.15 eV from this top.", "In r²SCAN+rVV10 the top lies below the reactants or the products, so the barrier is only the rise to the higher of those."], "run_times": ["a search for a fragment's poses with the learned potential PET-MAD (107 atoms): 614 s on 16 vCPUs (Intel Xeon).", "a search for a step's saddles with the learned potential PET-MAD (107 atoms): 710 s on 16 vCPUs (Intel Xeon).", "rev-vdW-DF2 search for a saddle and its ends in our DFT code, with the learned potential PET-MAD choosing the steps, 2 runs (107 atoms): 1,137 to 7,076 s each on 16 vCPUs (Intel Xeon).", "rev-vdW-DF2 relaxation of a slab in our DFT code (96 atoms): 55 s on 16 vCPUs (AMD EPYC).", "rev-vdW-DF2 single point on a slab in our DFT code, with a search for lower electronic states, 3 runs (96 to 107 atoms): 29 to 321 s each on 16 vCPUs (AMD EPYC).", "r²SCAN+rVV10 single point on a slab in our DFT code, with a search for lower electronic states, 2 runs (96 to 107 atoms): 116 to 254 s each on 16 vCPUs (AMD EPYC, Intel Xeon).", "optB88-vdW single point on a slab in our DFT code, with a search for lower electronic states, 2 runs (96 to 107 atoms): 31 to 48 s each on 16 vCPUs (AMD EPYC).", "RPBE single point on a slab in our DFT code, with a search for lower electronic states, 2 runs (96 to 107 atoms): 21 to 38 s each on 16 vCPUs (AMD EPYC).", "searches for saddles and their ends with a learned potential, and not DFT (107 atoms): 25 s on one shared H100.", "rev-vdW-DF2 force constants of an adsorbate by finite differences in our DFT code, 2 runs (107 atoms): 772 to 1,222 s each on 16 vCPUs (AMD EPYC, Intel Xeon)."]}